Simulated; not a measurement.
{"formula": "Y2RuO6", "space_group": "P2_1/c", "property": "dielectric response", "method": {"name": "PBEsol+U (U = 3.5 eV on Ru) perturbation theory, at 0 K, in its magnetic order", "program": "dft", "known_error": "In our tests of PBEsol on magnetic insulators, nearly all with a U, the electronic permittivity was typically 17% above the measured one (17 crystals, whose mean errors ran from 5 to 40%), and the static one typically 15% off, mostly too high, and at worst by about 43% (19, many measured at room temperature), but no tested crystal had a moment on a 4d or 5d metal."}, "notes": ["The remaining notes are on the crystal's structure and ground state.", "r²SCAN can choose the wrong magnetic order, or give one to a crystal that really has none."], "caution": "Some of these results are doubtful; see the notes after them.", "values": {"static_permittivity": null, "electronic_permittivity": null, "ionic_permittivity": null, "refractive_index": null, "principal_refractive_indices": null, "birefringence": null, "reflectance_below_the_gap": null, "electronic_polarisability_Å3_per_formula_unit": null, "static_permittivity_tensor": null, "electronic_permittivity_tensor": null, "born_charges_e": null, "infrared_active_frequencies_cm-1": null, "permittivity_that_each_adds": null, "other_optical_frequencies_cm-1": null, "highest_polar_longitudinal_frequency_cm-1": null}, "structure": {"cell": {"a": 5.336, "b": 5.832, "c": 8.641, "beta": 121.14}, "sites": [["Y", "4e", 0.3015, 0.0948, 0.7595], ["Ru", "2a", 0, 0, 0], ["O", "4e", 0.083, 0.0592, 0.2358], ["O", "4e", 0.2207, 0.7245, 0.0792], ["O", "4e", 0.3561, 0.1647, 0.056]], "relaxed_in": "r²SCAN", "starting_structure": "a calculated one from the Alexandria database"}, "ground_state": {"method": "r²SCAN", "program": "dft", "energy_above_hull_meV_per_atom": 85, "magnetic_order": "antiferromagnetic"}, "notes_on_the_results": {"notes": ["In r²SCAN the gap is under 0.3 eV, so the crystal was relaxed again in PBEsol+U, with a U of 3.5 eV on Ru. These results are for that crystal, and the structure that is given is the one from which it began. The new cell is 1.5% smaller, and its gap on the k-mesh is 0.19 eV.", "The numbers that follow are only as calculated, and are too unsure to count as results. In PBEsol+U the least direct gap is only 0.30 eV, just under our limit of 0.3 eV, below which the response to a field may not be converged.", "The k-mesh may be coarse for the vibrations. It wasn't refined further, since a small error in their forces would change the static permittivity by under 4%.", "Electronic permittivity ε∞, with the ions held: 10.24 along b, and from 7.64 to 9.62 in the plane of a and c, with a mean of 9.16. Well below the gap and above the vibrations, the mean gives a refractive index of 3.027, and the birefringence is 0.436. The least direct gap is only 0.30 eV in PBEsol+U, whose gaps are usually too narrow, so the electronic permittivity and the figures that grow with it may be too large. In our tests r²SCAN's ε∞ was 7% above measurement in GaAs, but 29% in Cu₂O, whose band edge has d states.", "Born charges in e, as means over directions: Y +4.05 (principal values +3.25, +3.86 and +5.04), Ru +6.52 (principal values +5.31, +6.97 and +7.27), O1 −2.50 (principal values −3.75, −2.46 and −1.30), O2 −2.39 (principal values −4.13, −1.60 and −1.44), O3 −2.42 (principal values −3.52, −2.20 and −1.53).", "Static permittivity, with the ions free and the cell held: 27.0 along b, and from 20.0 to 22.4 in the plane of a and c, with a mean of 23.1. Of the 14.0 that the ions add to the mean permittivity, 2.20 comes from the vibration at 192 cm⁻¹ (kinetic energy 53% Y, 26% O and 21% Ru), 1.31 from that at 213 cm⁻¹ (39% Y, 34% O and 27% Ru) and 1.18 from that at 211 cm⁻¹ (49% Y, 37% O and 14% Ru). The lowest vibration that adds 0.1 or more is at 81 cm⁻¹ (54% Y, 29% Ru and 16% O), and adds 0.81. The polar vibrations' mean frequency, weighted by what each adds and taken over inverse squares, is 197 cm⁻¹.", "Optical vibrations at Γ, without the longitudinal shift, run from 81 to 692 cm⁻¹, and number 51. The lowest optical vibration's kinetic energy is 54% Y, 29% Ru and 16% O, and the highest one's 100% O. With the field that a long polar wave brings, the polar vibrations reach 681 cm⁻¹ at most, so the highest frequency is still the 692 of one that isn't polar.", "The remaining notes are on the crystal's structure and ground state.", "Without a U, the gap in r²SCAN of a compound with moments on an open d shell can be several times too narrow.", "The ground state leaves out spin–orbit coupling, which is strong on Ru, and can change or remove the moments, and with them the order and any gap."]}, "run_times": {"this_property": ["PBEsol+U single point, 6 runs (36 atoms, 24 k-points, spin-polarised): 25 to 41 s each on 4 vCPUs (AMD EPYC), summing to 3.6 min.", "PBEsol+U single point, 2 runs (36 atoms, 96 k-points, spin-polarised): 21 to 29 s each on 16 vCPUs (AMD EPYC).", "PBEsol+U search for the lowest filling of the orbitals (36 atoms, 9 k-points, spin-polarised, light settings): 2.0 min on 4 vCPUs (AMD EPYC).", "PBEsol+U relaxation (36 atoms, 50 k-points, spin-polarised, 6 steps): 38 s on 16 vCPUs (AMD EPYC).", "PBEsol+U single point with band energies, 3 runs (36 atoms, 96 k-points, spin-polarised): from 20 s (bands at 8 k-points) to 69 s (bands at 103 k-points) on 16 vCPUs (AMD EPYC), summing to 2.0 min.", "PBEsol+U DFPT Γ-point phonons, permittivity and Born charges with their ground state (36 atoms, 96 k-points, further k-points of its own for the field's response, spin-polarised): 14 min on 16 vCPUs (AMD EPYC).", "Together these used 4.9 vCPU-hours."]}}